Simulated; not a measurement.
{"formula": "Cd3BeTe4", "space_group": "I-42m", "property": "point defect", "of": {"defect": "I on Te's site"}, "method": {"name": "HSE06 supercell at one k-point, with the atoms held where r²SCAN+rVV10 left them after a search in PBEsol, and corrected for its size", "program": "VASP 6.6.1, with our DFT code for the band gap and the permittivities, and pydefect 0.10.1 for the correction"}, "notes": ["Charges from +1 to −1 were calculated, in a supercell of 48 atoms whose images lie 11.8 Å apart. There, at one mean-value k-point, away from Γ, VASP relaxed twelve defect structures with PBEsol, and then, with r²SCAN+rVV10, the best at each charge that the defect held. A relaxation stops, often at its first step in the second functional, once it is predicted to gain under 4 meV more in the first or 8 meV in the second, and that gain is counted. One that runs out of steps may have up to 50 meV left. The size correction (after Kumagai and Oba) uses a static permittivity of 10.1 to 10.4 by axis.", "Only the nearest neighbours are listed, so longer bonds may be left out.", "A shallow level's depth isn't the hybrid's own, since the model takes its mass and permittivity from the study in r²SCAN.", "The remaining notes are on the crystal's structure and ground state.", "The gap in r²SCAN+rVV10 is typically 20 to 30% too narrow, by our tests.", "With spin–orbit coupling a gap in r²SCAN+rVV10 is usually too narrow, so it needn't be nearer the real one than the gap without."], "values": {"host_band_gap_eV": 2.07, "stable_charges": [1, 0], "transition_levels": [{"charges": "+1/0", "above_valence_band_eV": 2.05, "below_conduction_band_eV": 0.02, "kind": "shallow donor"}]}, "structure": {"cell": {"a": 6.305, "c": 12.496}, "sites": [["Cd", "2a", 0, 0, 0], ["Cd", "4d", 0, 0.5, 0.25], ["Be", "2b", 0, 0, 0.5], ["Te", "8i", 0.2248, 0.2248, 0.3857]], "relaxed_in": "r²SCAN+rVV10", "starting_structure": "a calculated one from the Alexandria database"}, "ground_state": {"method": "r²SCAN+rVV10", "program": "our DFT code", "energy_above_hull_meV_per_atom": 15, "magnetic_order": "none"}, "notes_on_the_results": {"notes": ["VASP then ran HSE06 on three of the defect's structures and on the perfect cell, with the atoms held. Those are the states that were stable in r²SCAN or might become so, and the hybrid hasn't tested any other charge. The valence-band top is the perfect cell's highest level, moved by r²SCAN's step from its k-point to the true top, and the gap of 2.1 eV is HSE06's by our DFT code. These values leave out spin–orbit coupling, which narrows the ground state's gap by 0.27 eV.", "As the Fermi level rises through the gap, the defect's charge goes from +1 to 0. (+1/0) is shallow: no deeper state of its electron was found, and a hydrogen-like model with a calculated band mass of 0.14 free-electron masses binds it by roughly 0.018 eV. No negative state was found to be stable in the gap (though the crossing (+1/−1) lies only 0.02 eV inside the conduction band).", "Counting from the valence-band top, the study from r²SCAN+rVV10's energies, in the same gap, has (+1/−1) at 1.94 eV.", "At a charge of +1, it has 1 Be at 2.57 Å and 3 Cd at 3.06 to 3.12 Å, where Te had 1 Be at 2.46 Å and 3 Cd at 2.81 to 2.84 Å."], "on_the_method": {"known_error": "Twenty donors' levels were 0.13 eV from measured ones on average, but the eight deeper than 0.1 eV were 0.3 off and the worst 1.2."}}, "run_times": {"this_property": ["Our DFT code, r²SCAN single point, 2 runs (8 atoms): 8 s (36 k-points) and 11 s (147 k-points) on 4 vCPUs (AMD EPYC).", "Our DFT code, r²SCAN single point with band energies, 2 runs (8 atoms, 36 k-points): 7 s (bands at 3 k-points) and 16 s (bands at 39 k-points) on 4 vCPUs (AMD EPYC).", "Our DFT code, HSE06 single point with band energies (8 atoms, 75 k-points, bands at 2 k-points): 69 s on 16 vCPUs (AMD EPYC).", "Our DFT code, r²SCAN single point with band energies (8 atoms, 75 k-points, bands at 4 k-points): 9 s on 4 vCPUs (AMD EPYC).", "Our DFT code, r²SCAN DFPT Γ-point phonons, permittivity and Born charges with their ground state (8 atoms, 75 k-points, 6×6×6 k-mesh for the density and further k-points of its own for the field's response): 51 s on 16 vCPUs (AMD EPYC).", "pydefect, finite-size charge corrections, 17 runs: 1 to 3 s each on 4 vCPUs, summing to 35 s.", "Its runs, timed or not, include those on the perfect crystal, and the semilocal search for the defect's structures."]}}